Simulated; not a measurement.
{"formula": "KMnF3", "space_group": "Pm-3m", "property": "the bulk modulus, at the volume where the RPA's energy is least", "method": {"name": "the RPA on the bulk modulus, starting from the crystal as relaxed in r²SCAN+U (U = 1.7 eV on Mn)", "program": "VASP 6.6.1; our DFT code", "by_quantity": ["bulk modulus: RPA"], "in_general": "Exact exchange plus correlation in the random-phase approximation (RPA), on r²SCAN's orbitals (usually PBEsol's with Na), at five volumes, without vibrations. The ground state's method gives the curve's shape. Against measurements listed by Goldzak et al. (2022) and Levämäki et al. (2014), it missed on average by 2% for seven simple insulators, 4% for ten nonmagnetic transition metals and 7% for five soft metals. r²SCAN missed by 3, 8 and 6%. VASP gives the exchange and correlation energies, or our DFT code for a soft metal, and the other repeats them only in a separate check. Our own scripts choose the cells, combine and extrapolate the runs, and fit the curve.", "caveats": ["The error is judged from the energies' scatter and their changes with the settings, and from the error of the volume, on which a modulus depends steeply. It leaves out the RPA's own error."]}, "notes": ["VASP calculated the energy by the RPA, with exact exchange, on r²SCAN's orbitals, at 12.10, 13.38, 14.78, 16.34 and 18.06 Å³ per atom.", "The error is judged from the energies' scatter and their changes with the settings, and from the error of the volume, on which a modulus depends steeply. It leaves out the RPA's own error. The calculations went as far as 64 k-points, with reduced cutoffs on the finest mesh."], "structure": {"cell": {"a": 4.197}, "sites": [["K", "1a", 0, 0, 0], ["Mn", "1b", 0.5, 0.5, 0.5], ["F", "3c", 0, 0.5, 0.5]], "relaxed_in": "r²SCAN+U (U = 1.7 eV on Mn)", "starting_structure": "a measured one from the Crystallography Open Database"}, "values": {"bulk_modulus_by_the_RPA_in_GPa": 71}, "notes_on_the_results": {"notes": ["Bulk modulus by the RPA: 71 ± 11 GPa, at zero pressure and without vibrations. That is at 14.78 Å³ per atom, where its energy is least.", "From the same cells r²SCAN+U gives 70 GPa, at its own 14.78 Å³ per atom. The two methods' own moduli differ by no more than the error, so this doesn't settle which is the larger.", "At those volumes the RPA's energy lies 156, 38, 0, 30 and 112 meV per atom above the lowest of them, and r²SCAN+U's figures are 146, 31, 0, 33 and 115.", "It was run with spin, in the magnetic order that it was relaxed in. r²SCAN's orbitals give it up to 4.4 μB on an atom at the smallest volume, and 4.5 at the largest.", "r²SCAN+U's curve is scaled and tilted to fit the RPA's energies, which scatter about it by 1.3 meV per atom. The symmetry is kept, so nothing here tests whether the crystal is stable."], "on_the_method": {"uncertainty_of_the_calculation": {"bulk modulus": "10.1 GPa"}}}, "run_times": {"this_calculation": ["Our DFT code, r²SCAN+U relaxation in a fixed cell, 5 runs (10 atoms, 7×7×7 k-mesh, spin-polarised, 1 step): 5 s each on 16 vCPUs, summing to 25 s."]}}